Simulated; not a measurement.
{"formula": "SrMnOS", "space_group": "Pnma", "property": "refractive index and optical absorption", "method": {"name": "r²SCAN by independent particles, moved to HSE06's gap, without excitons, local fields, phonons or spin–orbit coupling", "program": "dft", "known_error": "We have no test on magnets, and in our tests on 54 other crystals with direct gaps over 1.2 eV, it missed the refractive index measured below the gap by 3% on average."}, "notes": ["In a magnet one shift for all transitions is crude, and those within an ion's own shell, which colour many such crystals, are missing.", "The onsets share the error of HSE06's gap. In our tests on 44 magnetic insulators of 3d metals, HSE06 missed the measured gap, mostly an edge of absorption, by 0.7 eV on average, and was usually too wide.", "The remaining notes are on the crystal's structure and ground state.", "r²SCAN can choose the wrong magnetic order, or give one to a crystal that really has none."], "caution": "Some of these results are doubtful; see the notes after them.", "values": {"refractive_index_at_long_wavelengths": 2.07, "electronic_permittivity": 4.3, "refractive_index_at_589_nm": 2.15, "refractive_index_at_589_nm_by_polarisation": {"along a": 2.11, "along b": 2.24, "along c": 2.1}, "birefringence_at_long_wavelengths": 0.111, "birefringence_at_589_nm": 0.139, "abbe_number": 18, "onset_of_direct_absorption_at_1_per_μm_eV": 3.86, "onset_above_band_gap_eV": 0.24, "onset_of_direct_absorption_at_10_per_μm_eV": 4.09, "direct_absorption_at_589_nm_per_μm": 0, "efficiency_of_an_ideal_solar_cell_0.5_μm_thick_by_direct_absorption_percent": 0.3}, "structure": {"cell": {"a": 6.007, "b": 3.962, "c": 13.535}, "sites": [["Sr", "4c", 0.2513, 0.25, 0.0924], ["Mn", "4c", 0.3284, 0.25, 0.8132], ["O", "4c", 0.1601, 0.25, 0.6896], ["S", "4c", 0.2548, 0.25, 0.4156]], "relaxed_in": "r²SCAN", "starting_structure": "a calculated one from the Open Quantum Materials Database"}, "ground_state": {"method": "r²SCAN", "program": "dft", "energy_above_hull_meV_per_atom": 4, "magnetic_order": "antiferromagnetic"}, "notes_on_the_results": {"notes": ["Every transition is moved up by 1.01 eV, which makes the least direct gap 3.67 eV, as in HSE06. The band gap in HSE06 is 3.62 eV, and without phonons nothing is absorbed between the two.", "The transition across r²SCAN's least direct gap is forbidden or nearly so: its Kane energy 2|p|²/m is under 0.01 eV. The first transition at that point whose mean Kane energy is 1 eV or more lies 0.27 eV higher.", "Some polarisation reaches 1 per μm at 3.82 eV, and at 3.92 eV all of them do, a spread of 0.10 eV. By axis, it is first reached at 3.92 eV along a, 3.83 eV along b and 3.82 eV along c.", "Up to 11 eV, the mean ε₂, smoothed by 0.1 eV, has peaks of 4.1 at 5.1 eV, 5.1 at 7.0 eV and 4.9 at 8.8 eV.", "The order of its spins splits polarisations that the given structure makes alike, so the spread of the onsets is unsure, and the birefringence may owe something to that order.", "The remaining notes are on the crystal's structure and ground state.", "Without a U, the gap in r²SCAN of a compound with moments on an open d shell can be several times too narrow."]}, "run_times": {"this_property": ["HSE06 single point with band energies (32 atoms, 16 k-points, bands at 5 k-points, spin-polarised): 58 s on 32 vCPUs (AMD EPYC).", "r²SCAN single point with independent-particle optics (32 atoms, 60 k-points, 30-point k-mesh for the optics, 351 bands, k·p interpolation between the k-points, spin-polarised): 2.9 min on 16 vCPUs (AMD EPYC).", "r²SCAN single point with independent-particle optics (32 atoms, 60 k-points, 1 k-point for the optics, 138 empty bands, spin-polarised): 59 s on 16 vCPUs (AMD EPYC).", "Together these used 93 vCPU-minutes."]}}